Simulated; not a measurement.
{"formula": "NaPdZr2F11", "space_group": "C2/m", "property": "altermagnetism and spin splitting", "method": {"name": "r²SCAN", "program": "dft", "known_error": "Its classing of a given order agreed with a second analysis for all 137 antiferromagnets in our tests, so it is as sure as the calculated order and structure."}, "notes": ["In the calculated order, spins are opposed in half of the Pd–Pd pairs at 5.77 Å and in all at 6.86 Å. The real crystal's pattern can be another.", "The remaining notes are on the crystal's structure and ground state.", "r²SCAN can choose the wrong magnetic order, or give one to a crystal that really has none."], "caution": "The crystal's structure or ground state is in some doubt; see the notes after the results.", "structure": {"cell": {"a": 9.29, "b": 6.86, "c": 7.857, "beta": 116.05}, "sites": [["Na", "2a", 0, 0, 0], ["Pd", "2c", 0, 0, 0.5], ["Zr", "4i", 0.4995, 0, 0.2308], ["F", "2d", 0, 0.5, 0.5], ["F", "4g", 0, 0.3316, 0], ["F", "4i", 0.2589, 0, 0.652], ["F", "4i", 0.265, 0, 0.1072], ["F", "8j", 0.0097, 0.2098, 0.2995]], "relaxed_in": "r²SCAN", "starting_structure": "a measured one from the Crystallography Open Database"}, "values": {"is_altermagnet": false, "largest_spin_moment_within_a_sphere_μB": 1.47}, "ground_state": {"method": "r²SCAN", "program": "dft", "energy_above_hull_meV_per_atom": 12, "magnetic_order": "antiferromagnetic"}, "notes_on_the_results": {"notes": ["It isn't an altermagnet, since a translation takes one spin's atoms to the other's, which makes the two spins' bands the same at every k-point. None of the orders that were searched is one.", "The remaining notes are on the crystal's structure and ground state.", "Without a U, the gap in r²SCAN of a compound with moments on an open d shell can be several times too narrow."]}}